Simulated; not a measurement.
{"material": "CuPd(110) on Hf-ended HfB₂(0001) (aluminium diboride structure)", "family": "metal films on borides", "design": {"metal": "CuPd(110)", "substrate": "HfB2(0001):Hf"}, "interface": "CuPd(110) on Hf-ended HfB₂(0001) (aluminium diboride structure)", "metal_structure": "caesium chloride", "model": "A clean film on a clean face, at 0 K. It is strained to a common cell with at least six of its atoms to a layer, and never to a smaller one or a multiple of that, even where the two lattices match, so it usually meets the face at many different sites. The work of adhesion is the work to part them, or twice the metal's surface energy if that is less. The contact angle follows from it by the Young–Dupré equation.", "method": "r²SCAN+rVV10 with PAW at 450 eV, in the DFT code. The learned potential PET-MAD searched for the face's reconstruction and the film's placing, and DFT relaxed the lowest that it found, with the ceramic's lower half held and the film's outer layers rigid. There is no dipole correction. Each material's crystal and surface energy, and an insulator's band edges, were calculated once beforehand, and aren't among this design's timed runs.", "check_against_measurements": {"summary": "The work of adhesion was compared with published wetting, mostly read at second hand (Samsonov 1973, Passerone 2006 and 2007, and others). Nearly all is of liquid drops, whose works were divided by 0.78, the median ratio of the liquids' measured tensions to the calculated surface energies. On 18 pairs, changes were 1.21 J/m² off, against 1.36 for predicting none. All 18 were calculated to wet fully, though 13 were measured at over 90°, perhaps on oxidised faces. Each value is then twice the metal's surface energy, whatever the substrate. With one disputed pair, Cu on TiB₂, the method is no better than predicting no change. The height is unchecked. Those pairs are all on TiB₂, ZrB₂ and HfB₂, so the other borides are unchecked, as are films of Sb, Bi and compounds.", "properties": {"work of adhesion": {"bar": "missed, with an error in a change of 1.21 J/m² where at most 0.45 was allowed, and 55% of signs right where 80% were needed", "least_change_taken_as_resolved": "1.3 J/m²"}}}, "known_limit": "The work to part is the strained film's, while the metal's surface energy is the unstrained one. The contact angle, the cap on the work of adhesion and any interface energy therefore mix the two, and may be biased where the strain changes the film's area by over 5%, as it does in this cell. The size of that bias wasn't calculated.", "warnings": ["The film is perfectly ordered, and none of its elements is let gather at a face. Its contact angle is only formal."], "work_of_adhesion_J_per_m2": 3.9, "work_to_part_J_per_m2": 4.89, "work_to_part_before_sides_relax_J_per_m2": 5.07, "work_to_part_by_PET_MAD_J_per_m2": 4.62, "given_back_as_sides_relax_J_per_m2": {"film": 0.16, "ceramic": 0.01}, "contact_angle_degrees": 0, "metal_surface_energy_J_per_m2": 1.95, "ceramic_surface_energy_mean_of_both_faces_J_per_m2": 4.41, "first_layer_above_highest_ceramic_atom_angstrom": 2.23, "first_layer_to_nearest_ceramic_atom": {"Cu–Hf": {"least_angstrom": 2.56, "mean_angstrom": 2.67, "film_atoms": 7, "film_atoms_near_the_least": 7, "near_means_within_angstrom": 0.35}, "Cu–B": {"least_angstrom": 3.92, "mean_angstrom": 4.07, "film_atoms": 7, "film_atoms_near_the_least": 7, "near_means_within_angstrom": 0.35}, "Pd–Hf": {"least_angstrom": 2.55, "mean_angstrom": 2.64, "film_atoms": 7, "film_atoms_near_the_least": 7, "near_means_within_angstrom": 0.35}, "Pd–B": {"least_angstrom": 3.9, "mean_angstrom": 3.97, "film_atoms": 7, "film_atoms_near_the_least": 7, "near_means_within_angstrom": 0.35}}, "in_the_top_angstrom_of_a_cell_of_the_bare_face": "1 Hf", "area_angstrom2": 93.5, "film_principal_strains": [0.0698, 0.0033], "angle_as_laid_between_film_shortest_in_plane_bond_and_face_shortest_repeat_degrees": 17.5, "k_mesh": [5, 2, 1], "crystals": ["CuPd is indexed in Pm-3m, with a = 2.966 Å, as DFT relaxed it. It started from the Crystallography Open Database's entry 9008813, which PET-MAD relaxed first."], "structure_relaxed_by_PET_MAD": {"cell_angstrom": [[4.699, 2.713, 0.0], [-10.963, 13.563, 0.0], [0.0, 0.0, 28.074]], "elements": ["Hf", "Hf", "Hf", "Hf", "Hf", "Hf", "Hf", "Hf", "Hf", "Hf", "Hf", "B", "B", "B", "B", "B", "B", "B", "B", "B", "B", "B", "B", "B", "B", "B", "B", "B", "B", "B", "B", "B", "B", "Hf", "Hf", "Hf", "Hf", "Hf", "Hf", "Hf", "Hf", "Hf", "Hf", "Hf", "B", "B", "B", "B", "B", "B", "B", "B", "B", "B", "B", "B", "B", "B", "B", "B", "B", "B", "B", "B", "B", "B", "Hf", "Hf", "Hf", "Hf", "Hf", "Hf", "Hf", "Hf", "Hf", "Hf", "Hf", "B", "B", "B", "B", "B", "B", "B", "B", "B", "B", "B", "B", "B", "B", "B", "B", "B", "B", "B", "B", "B", "B", "Pd", "Pd", "Pd", "Pd", "Pd", "Pd", "Pd", "Cu", "Cu", "Cu", "Cu", "Cu", "Cu", "Cu", "Pd", "Pd", "Pd", "Pd", "Pd", "Pd", "Pd", "Cu", "Cu", "Cu", "Cu", "Cu", "Cu", "Cu", "Pd", "Pd", "Pd", "Pd", "Pd", "Pd", "Pd", "Cu", "Cu", "Cu", "Cu", "Cu", "Cu", "Cu", "Pd", "Pd", "Pd", "Pd", "Pd", "Pd", "Pd", "Cu", "Cu", "Cu", "Cu", "Cu", "Cu", "Cu"], "positions_angstrom": [[-7.829, 13.59, 14.079], [-6.294, 10.861, 14.035], [-4.694, 13.544, 14.078], [-4.673, 8.137, 14.07], [-3.141, 10.882, 14.047], [-3.129, 5.43, 14.106], [-1.559, 8.166, 14.055], [-1.59, 2.722, 14.071], [-0.003, 5.407, 14.055], [-10.927, 13.564, 14.034], [1.58, 2.688, 14.049], [-7.839, 11.764, 12.351], [-6.26, 9.044, 12.353], [-4.706, 11.759, 12.347], [-4.691, 6.334, 12.363], [-3.131, 9.052, 12.358], [1.563, 6.331, 12.367], [-1.567, 6.332, 12.372], [3.136, 3.62, 12.362], [-0.004, 3.612, 12.367], [-6.26, 14.466, 12.355], [-9.388, 14.468, 12.344], [-6.268, 12.666, 12.355], [-4.702, 9.948, 12.361], [-7.838, 9.951, 12.344], [-3.128, 7.237, 12.367], [-1.562, 9.955, 12.366], [-1.573, 4.521, 12.363], [0.002, 7.237, 12.372], [-0.004, 1.812, 12.352], [1.565, 4.516, 12.358], [-9.388, 12.654, 12.352], [3.141, 1.809, 12.348], [-7.83, 13.565, 10.62], [-6.267, 10.853, 10.623], [-4.7, 13.567, 10.619], [-4.697, 8.141, 10.631], [-3.132, 10.852, 10.623], [-3.133, 5.428, 10.629], [-1.564, 8.14, 10.63], [-1.568, 2.715, 10.631], [-0.002, 5.428, 10.63], [0.001, 0.003, 10.623], [1.565, 2.716, 10.623], [-7.831, 11.755, 8.891], [-6.265, 9.042, 8.891], [-4.698, 11.755, 8.891], [-4.698, 6.33, 8.891], [-3.132, 9.042, 8.891], [1.566, 6.33, 8.891], [-1.566, 6.33, 8.891], [3.132, 3.617, 8.891], [0.0, 3.617, 8.891], [-6.265, 14.468, 8.891], [1.566, 0.904, 8.891], [-6.265, 12.659, 8.891], [-4.698, 9.947, 8.891], [-7.831, 9.947, 8.891], [-3.132, 7.234, 8.891], [-1.566, 9.947, 8.891], [-1.566, 4.521, 8.891], [0.0, 7.234, 8.891], [0.0, 1.808, 8.891], [1.566, 4.521, 8.891], [-9.397, 12.659, 8.891], [3.132, 1.808, 8.891], [-7.831, 13.563, 7.114], [-6.265, 10.851, 7.114], [-4.698, 13.563, 7.114], [-4.698, 8.138, 7.114], [-3.132, 10.851, 7.114], [-3.132, 5.425, 7.114], [-1.566, 8.138, 7.114], [-1.566, 2.713, 7.114], [0.0, 5.425, 7.114], [0.0, 0.0, 7.114], [1.566, 2.713, 7.114], [-7.83, 11.755, 5.5], [-6.264, 9.043, 5.5], [-4.698, 11.755, 5.5], [-4.698, 6.33, 5.5], [-3.132, 9.043, 5.5], [1.567, 6.33, 5.5], [-1.566, 6.33, 5.5], [3.133, 3.617, 5.5], [0.001, 3.617, 5.5], [-6.264, 14.468, 5.5], [1.567, 0.905, 5.5], [-6.265, 12.659, 5.5], [-4.699, 9.946, 5.5], [-7.832, 9.946, 5.5], [-3.133, 7.233, 5.5], [-1.567, 9.946, 5.5], [-1.567, 4.521, 5.5], [-0.001, 7.233, 5.5], [-0.001, 1.808, 5.5], [1.566, 4.521, 5.5], [-9.398, 12.659, 5.5], [3.132, 1.808, 5.5], [-7.478, 15.797, 16.244], [-14.86, 28.475, 16.318], [-9.808, 17.414, 16.345], [-11.008, 22.411, 16.291], [-7.758, 20.986, 16.292], [-13.645, 23.278, 16.341], [-11.288, 27.592, 16.243], [-7.272, 18.367, 16.507], [-4.998, 17.224, 16.284], [-10.162, 19.993, 16.362], [-11.468, 25.027, 16.519], [-13.303, 20.692, 16.362], [-13.76, 26.16, 16.282], [-17.214, 27.12, 16.383], [-5.83, 18.046, 18.512], [-7.87, 14.066, 18.391], [-8.819, 19.196, 18.421], [-9.933, 24.196, 18.428], [-11.728, 20.34, 18.386], [-12.928, 25.347, 18.512], [-15.586, 26.612, 18.389], [-8.225, 16.708, 18.469], [-5.581, 15.461, 18.276], [-6.481, 20.54, 18.486], [-12.277, 22.855, 18.486], [-9.379, 21.696, 18.348], [-15.232, 23.972, 18.47], [-13.174, 27.931, 18.276], [-6.805, 16.076, 20.476], [-14.859, 28.476, 20.476], [-9.713, 17.238, 20.476], [-10.832, 22.276, 20.476], [-7.923, 21.114, 20.476], [-13.741, 23.439, 20.476], [-11.951, 27.314, 20.476], [-7.364, 18.594, 20.476], [-4.455, 17.432, 20.476], [-10.273, 19.757, 20.476], [-11.391, 24.795, 20.476], [-13.181, 20.92, 20.476], [-14.3, 25.958, 20.476], [-17.208, 27.12, 20.476], [-5.91, 18.013, 22.574], [-7.7, 14.138, 22.574], [-8.818, 19.176, 22.574], [-9.937, 24.214, 22.574], [-11.727, 20.338, 22.574], [-12.846, 25.376, 22.574], [-15.754, 26.539, 22.574], [-8.259, 16.657, 22.574], [-5.35, 15.494, 22.574], [-6.469, 20.532, 22.574], [-12.286, 22.857, 22.574], [-9.378, 21.695, 22.574], [-15.195, 24.02, 22.574], [-13.405, 27.895, 22.574]]}, "structure_relaxed_by_DFT": {"cell_angstrom": [[4.699, 2.713, 0.0], [-10.963, 13.563, 0.0], [0.0, 0.0, 28.074]], "elements": ["Hf", "Hf", "Hf", "Hf", "Hf", "Hf", "Hf", "Hf", "Hf", "Hf", "Hf", "B", "B", "B", "B", "B", "B", "B", "B", "B", "B", "B", "B", "B", "B", "B", "B", "B", "B", "B", "B", "B", "B", "Hf", "Hf", "Hf", "Hf", "Hf", "Hf", "Hf", "Hf", "Hf", "Hf", "Hf", "B", "B", "B", "B", "B", "B", "B", "B", "B", "B", "B", "B", "B", "B", "B", "B", "B", "B", "B", "B", "B", "B", "Hf", "Hf", "Hf", "Hf", "Hf", "Hf", "Hf", "Hf", "Hf", "Hf", "Hf", "B", "B", "B", "B", "B", "B", "B", "B", "B", "B", "B", "B", "B", "B", "B", "B", "B", "B", "B", "B", "B", "B", "Pd", "Pd", "Pd", "Pd", "Pd", "Pd", "Pd", "Cu", "Cu", "Cu", "Cu", "Cu", "Cu", "Cu", "Pd", "Pd", "Pd", "Pd", "Pd", "Pd", "Pd", "Cu", "Cu", "Cu", "Cu", "Cu", "Cu", "Cu", "Pd", "Pd", "Pd", "Pd", "Pd", "Pd", "Pd", "Cu", "Cu", "Cu", "Cu", "Cu", "Cu", "Cu", "Pd", "Pd", "Pd", "Pd", "Pd", "Pd", "Pd", "Cu", "Cu", "Cu", "Cu", "Cu", "Cu", "Cu"], "positions_angstrom": [[-7.837, 13.584, 14.081], [-6.291, 10.853, 14.045], [-4.692, 13.542, 14.081], [-4.666, 8.122, 14.071], [-3.147, 10.861, 14.058], [-3.132, 5.424, 14.097], [-1.554, 8.164, 14.059], [-1.604, 2.727, 14.07], [-0.013, 5.398, 14.059], [-10.938, 13.562, 14.044], [1.578, 2.699, 14.06], [-7.839, 11.758, 12.372], [-6.263, 9.04, 12.375], [-4.706, 11.754, 12.366], [-4.692, 6.329, 12.37], [-3.13, 9.044, 12.369], [1.562, 6.329, 12.377], [-1.568, 6.328, 12.38], [3.133, 3.617, 12.375], [-0.006, 3.612, 12.377], [-6.261, 14.466, 12.373], [-9.39, 14.468, 12.363], [-6.269, 12.661, 12.373], [-4.701, 9.945, 12.374], [-7.838, 9.946, 12.363], [-3.129, 7.233, 12.377], [-1.561, 9.95, 12.376], [-1.573, 4.521, 12.37], [0.001, 7.234, 12.38], [-0.002, 1.81, 12.374], [1.563, 4.518, 12.369], [-9.39, 12.656, 12.372], [3.139, 1.808, 12.366], [-7.83, 13.564, 10.636], [-6.266, 10.851, 10.638], [-4.7, 13.563, 10.637], [-4.698, 8.139, 10.642], [-3.132, 10.849, 10.638], [-3.132, 5.425, 10.636], [-1.564, 8.137, 10.642], [-1.568, 2.712, 10.641], [-0.002, 5.426, 10.642], [0.001, -0.0, 10.638], [1.566, 2.714, 10.638], [-7.831, 11.755, 8.891], [-6.265, 9.042, 8.891], [-4.698, 11.755, 8.891], [-4.698, 6.33, 8.891], [-3.132, 9.042, 8.891], [1.566, 6.33, 8.891], [-1.566, 6.33, 8.891], [3.132, 3.617, 8.891], [0.0, 3.617, 8.891], [-6.265, 14.468, 8.891], [1.566, 0.904, 8.891], [-6.265, 12.659, 8.891], [-4.698, 9.947, 8.891], [-7.831, 9.947, 8.891], [-3.132, 7.234, 8.891], [-1.566, 9.947, 8.891], [-1.566, 4.521, 8.891], [0.0, 7.234, 8.891], [0.0, 1.808, 8.891], [1.566, 4.521, 8.891], [-9.397, 12.659, 8.891], [3.132, 1.808, 8.891], [-7.831, 13.563, 7.114], [-6.265, 10.851, 7.114], [-4.698, 13.563, 7.114], [-4.698, 8.138, 7.114], [-3.132, 10.851, 7.114], [-3.132, 5.425, 7.114], [-1.566, 8.138, 7.114], [-1.566, 2.713, 7.114], [0.0, 5.425, 7.114], [0.0, 0.0, 7.114], [1.566, 2.713, 7.114], [-7.83, 11.755, 5.5], [-6.264, 9.043, 5.5], [-4.698, 11.755, 5.5], [-4.698, 6.33, 5.5], [-3.132, 9.043, 5.5], [1.567, 6.33, 5.5], [-1.566, 6.33, 5.5], [3.133, 3.617, 5.5], [0.001, 3.617, 5.5], [-6.264, 14.468, 5.5], [1.567, 0.905, 5.5], [-6.265, 12.659, 5.5], [-4.699, 9.946, 5.5], [-7.832, 9.946, 5.5], [-3.133, 7.233, 5.5], [-1.567, 9.946, 5.5], [-1.567, 4.521, 5.5], [-0.001, 7.233, 5.5], [-0.001, 1.808, 5.5], [1.566, 4.521, 5.5], [-9.398, 12.659, 5.5], [3.132, 1.808, 5.5], [-7.42, 15.804, 16.253], [-14.867, 28.468, 16.303], [-9.734, 17.435, 16.343], [-11.041, 22.392, 16.264], [-7.728, 20.993, 16.264], [-13.716, 23.247, 16.338], [-11.347, 27.572, 16.25], [-7.208, 18.392, 16.469], [-4.949, 17.233, 16.278], [-10.132, 19.996, 16.351], [-11.54, 24.992, 16.486], [-13.334, 20.677, 16.351], [-13.817, 26.141, 16.279], [-17.22, 27.109, 16.39], [-5.828, 18.049, 18.473], [-7.85, 14.08, 18.363], [-8.781, 19.212, 18.373], [-9.969, 24.177, 18.377], [-11.732, 20.34, 18.336], [-12.935, 25.341, 18.475], [-15.617, 26.588, 18.362], [-8.22, 16.724, 18.443], [-5.54, 15.461, 18.274], [-6.455, 20.551, 18.448], [-12.302, 22.844, 18.45], [-9.382, 21.693, 18.317], [-15.24, 23.949, 18.443], [-13.229, 27.923, 18.276], [-6.807, 16.077, 20.41], [-14.861, 28.478, 20.41], [-9.715, 17.24, 20.41], [-10.834, 22.278, 20.41], [-7.926, 21.115, 20.41], [-13.743, 23.44, 20.41], [-11.953, 27.316, 20.41], [-7.366, 18.596, 20.41], [-4.458, 17.434, 20.41], [-10.275, 19.759, 20.41], [-11.393, 24.796, 20.41], [-13.183, 20.921, 20.41], [-14.302, 25.959, 20.41], [-17.211, 27.122, 20.41], [-5.912, 18.015, 22.508], [-7.702, 14.14, 22.508], [-8.82, 19.177, 22.508], [-9.939, 24.215, 22.508], [-11.729, 20.34, 22.508], [-12.848, 25.378, 22.508], [-15.756, 26.54, 22.508], [-8.261, 16.658, 22.508], [-5.352, 15.496, 22.508], [-6.471, 20.534, 22.508], [-12.288, 22.859, 22.508], [-9.38, 21.696, 22.508], [-15.197, 24.022, 22.508], [-13.407, 27.897, 22.508]]}, "work_of_adhesion_is_capped": "The calculated work to part is larger than the metal's own work of cohesion, so the work of adhesion is the latter. The work to part is the interface's, and a margin of under about 0.1 J/m² doesn't settle which would break first.", "run_times": ["search of a film's placings with PET-MAD (155 atoms): 97 s on 16 vCPUs (AMD EPYC).", "r²SCAN+rVV10 relaxation of a slab, 5 runs (56 to 155 atoms): 113 to 763 s each on 16 vCPUs (AMD EPYC, Intel Xeon)."]}